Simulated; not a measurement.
{"formula": "La4Ni2Zn3", "space_group": "P2/m", "property": "relaxed structure and formation energy", "method": {"name": "r²SCAN", "program": "dft", "known_error": "On alloys and other crystals with few anions or none in our tests, it missed measured formation enthalpies by 0.05 eV per atom and volumes by 1.5% on average. Its competing phases and elements may have used any of our builds. Put on one zero, their energies agreed within 0.13 meV per atom in nine of ten, but about one magnetic run in fifty ended in another state."}, "notes": ["A learned potential took the relaxation's first steps, and DFT finished it. No distortion of lower symmetry was looked for, except any that an order of spins or orbitals brings, so the crystal may be unstable against one.", "The hull is built from a list of measured and predicted phases of these elements, in the same method. Most of those were relaxed by a learned potential and then loosely by DFT, which in a few left the potential's cell as it was.", "In our tests the cohesive energies of 22 transition metals missed by 0.4 eV per atom on average, and a compound carries its elements' errors in proportion.", "The states at the Fermi level are averaged over about 0.1 eV.", "A label such as La1 counts that element's sites, in the structure's order.", "The formation energy is relative to double hcp La, ferromagnetic fcc Ni and hcp Zn.", "Our list of phases has no other structure of this formula, so none was compared."], "structure": {"cell": {"a": 7.291, "b": 3.791, "c": 7.914, "beta": 105.66}, "sites": [["La", "2m", 0.0777, 0, 0.7128], ["La", "2m", 0.3855, 0, 0.2013], ["Ni", "2n", 0.3431, 0.5, 0.8864], ["Zn", "1b", 0, 0.5, 0], ["Zn", "2n", 0.3163, 0.5, 0.5247]], "relaxed_in": "r²SCAN", "before_relaxation": {"source": "a guess, made by putting other elements into another crystal's structure, and relaxing or resizing it with learned potentials", "space_group": "P2/m", "cell": {"a": 7.283, "b": 3.77, "c": 7.972, "beta": 105.94}, "sites": [["La", "2m", 0.0774, 0, 0.7129], ["La", "2m", 0.3838, 0, 0.2004], ["Ni", "2n", 0.3437, 0.5, 0.8851], ["Zn", "1b", 0, 0.5, 0], ["Zn", "2n", 0.3182, 0.5, 0.525]]}}, "values": {"formation_energy_eV_per_atom": -0.327, "energy_above_hull_meV_per_atom": 2, "cohesive_energy_eV_per_atom": 3.6, "band_gap_eV": 0.0, "states_at_fermi_level_per_eV_per_atom": 0.72, "unenhanced_sommerfeld_coefficient_mJ_per_K2_per_mol_of_atoms": 1.69, "density_g_per_cm3": 6.85, "volume_Å3_per_atom": 23.4, "magnetic_order": "none", "dimensions_of_bonding": 3, "is_polar": false, "nearest_neighbours_Å": {"Ni–Ni": 2.5, "La–Ni": 2.79, "Zn–Zn": 2.81, "Ni–Zn": 2.82}, "neighbours": {"La1": "2 Ni at 2.79 Å (86° apart), 6 Zn (2 at 3.13, 2 at 3.20 and 2 at 3.53 Å) and 6 La at 3.25 to 3.91 Å", "La2": "4 Ni (2 at 2.95 and 2 at 3.08 Å), 6 Zn (2 at 3.24, 2 at 3.33 and 2 at 3.41 Å) and 6 La at 3.62 to 3.98 Å", "Ni": "1 Ni at 2.50 Å, 6 La (2 at 2.79, 2 at 2.95 and 2 at 3.08 Å) and 2 Zn at 2.82 and 2.88 Å", "Zn1": "2 Ni at 2.88 Å and 8 La (4 at 3.13 and 4 at 3.41 Å)", "Zn2": "1 Zn at 2.81 Å, 1 Ni at 2.82 Å (Zn–Zn–Ni 110°) and 8 La at 3.20 to 3.53 Å"}, "lowest_mixture_of_other_formulas": [{"formula": "La11Ni4Zn9", "space_group": "Cmmm", "share_of_atoms": 0.812, "formation_energy_eV_per_atom": -0.332, "structure_is_from": "Alexandria"}, {"formula": "La3Ni4Zn2", "space_group": "C2/m", "share_of_atoms": 0.13, "formation_energy_eV_per_atom": -0.342, "structure_is_from": "OQMD"}, {"formula": "LaNi", "space_group": "Cmcm", "share_of_atoms": 0.058, "formation_energy_eV_per_atom": -0.264, "structure_is_from": "the Materials Project"}], "energy_above_that_mixture_meV_per_atom": 2}, "notes_on_the_results": {"notes": ["The relaxed crystal is itself among the listed phases, one built by analogy with a form of Nd₄Ni₂Zn₃.", "No lower state came from starting with parallel or opposed spins."]}, "run_times": {"relaxation_and_ground_state": ["The learned potential PET-OMat, first guess at the structure, which DFT may not use (9 atoms): 11 s on 4 vCPUs (Intel Xeon).", "r²SCAN single point, 2 runs (9 atoms): 14 s (160 k-points, light settings) and 20 s (50 k-points, spin-polarised) on 4 vCPUs (AMD EPYC).", "r²SCAN single point, 9 runs: from 8 s (9 atoms, 160 k-points, spin-polarised, light settings) to 24 s (18 atoms, 80 k-points, spin-polarised, light settings) on 16 vCPUs (AMD EPYC), summing to 2.1 min.", "r²SCAN relaxation (9 atoms, 180 k-points, 5 steps): 15 s on 16 vCPUs (AMD EPYC).", "r²SCAN single point with band energies (9 atoms, 210 k-points, bands at 306 k-points): 19 s on 16 vCPUs (AMD EPYC).", "Together these used 46 vCPU-minutes."]}}